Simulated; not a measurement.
{"material": "amorphous As₁₀Te₉₀", "nominal_atomic_percent": {"As": 10.0, "Te": 90.0}, "how_its_cells_were_made": "A learned potential (a NEP) cooled 6 melts of about 100 atoms (starting temperature 1200 K) at 0.7 to 2.1 K/ps, under 0.3 GPa, and another, PET-MAD, annealed them. VASP, in r²SCAN+rVV10 without spin, then relaxed each glass's atoms and volume at 0 K. The melts were cooled under a load, which was chosen to bring six trial glasses near their measured densities. So fast a quench leaves more disorder than a real glass has, and the composition may really crystallise or unmix.", "remarks": ["Some of these results are doubtful; see the notes after them."], "cell": "Number 4 of 5. One cell's values scatter about the glass's.", "atoms_in_the_cell": {"As": 10, "Te": 90}, "structure": {"method": "A learned potential's quench, last relaxed in r²SCAN+rVV10 by our DFT code.", "cubic_cell_side_angstrom": 15.268, "positions_angstrom": {"As": [[12.18, 8.49, 5.78], [9.88, 4.8, 1.74], [2.5, 15.0, 13.17], [2.05, 2.25, 5.98], [7.11, 2.36, 1.07], [11.56, 4.86, 5.32], [9.18, 3.23, 15.17], [11.44, 13.34, 13.93], [14.96, 6.71, 12.12], [5.46, 1.51, 7.08]], "Te": [[6.96, 9.39, 13.67], [14.62, 7.82, 0.04], [0.74, 7.94, 6.27], [5.47, 2.96, 14.37], [11.95, 7.13, 14.82], [8.19, 11.38, 5.19], [13.24, 11.46, 13.29], [6.82, 1.21, 9.29], [0.97, 1.19, 3.88], [13.34, 2.86, 7.25], [4.35, 6.21, 4.44], [3.96, 10.27, 6.34], [0.43, 1.64, 7.98], [8.76, 4.06, 7.28], [10.42, 3.04, 3.65], [10.25, 7.04, 4.63], [1.59, 11.93, 0.27], [12.31, 4.16, 10.81], [11.65, 7.1, 11.83], [13.62, 12.5, 10.69], [1.23, 4.84, 5.9], [10.83, 9.9, 11.62], [3.08, 13.7, 2.63], [8.17, 9.12, 11.03], [14.47, 10.63, 1.25], [7.24, 14.62, 3.48], [8.78, 9.52, 2.29], [2.06, 7.41, 8.8], [5.65, 14.18, 6.45], [4.26, 13.21, 13.74], [13.45, 7.01, 7.61], [1.5, 10.28, 12.28], [11.76, 14.37, 4.83], [8.46, 5.42, 13.76], [4.21, 6.01, 1.02], [7.58, 5.42, 2.92], [14.88, 5.0, 10.09], [3.1, 2.78, 10.02], [6.52, 12.86, 8.75], [7.46, 15.0, 0.69], [12.81, 1.66, 12.22], [11.02, 13.38, 10.37], [13.38, 2.03, 3.9], [5.17, 11.87, 2.36], [3.47, 0.02, 9.58], [13.2, 1.44, 1.07], [1.97, 13.75, 6.61], [11.14, 12.92, 1.32], [3.11, 2.06, 0.16], [14.55, 14.17, 7.57], [5.66, 9.15, 8.23], [13.94, 8.06, 3.91], [6.38, 15.17, 12.84], [14.21, 11.25, 6.53], [10.85, 6.49, 8.92], [10.02, 9.29, 8.66], [7.8, 13.05, 11.78], [9.11, 1.35, 12.27], [0.03, 8.86, 10.31], [10.15, 0.38, 6.71], [2.71, 7.92, 14.92], [5.8, 3.52, 10.45], [7.0, 6.09, 7.97], [12.58, 4.2, 0.08], [4.77, 0.55, 3.65], [7.45, 7.46, 0.88], [2.65, 4.01, 2.17], [8.94, 3.91, 11.37], [7.8, 8.44, 6.43], [9.11, 12.18, 7.72], [13.75, 5.16, 3.82], [13.67, 13.4, 2.34], [3.45, 9.71, 2.44], [3.77, 5.36, 7.1], [11.94, 0.57, 8.81], [5.24, 7.88, 12.05], [9.15, 11.98, 14.0], [5.6, 8.71, 4.2], [15.14, 4.55, 14.33], [10.51, 0.67, 0.99], [11.57, 11.59, 5.46], [7.23, 2.66, 5.48], [2.64, 11.71, 8.47], [0.48, 14.43, 14.76], [2.29, 6.25, 12.59], [0.15, 2.17, 12.73], [11.29, 9.96, 0.99], [0.94, 12.07, 4.58], [3.99, 10.19, 11.11], [1.2, 14.4, 10.92]]}}, "density": {"method": "The volume that VASP's r²SCAN+rVV10 gave after the learned potential's quench.", "known_error": "It was about 4% under the measured density in 32 chalcogenide glasses and films.", "g_per_cm3": 5.71}, "thermal_conductivity": {"method": "Calculated by the harmonic theory of Allen and Feldman, in r²SCAN+rVV10 without spin, by our plane-wave PAW DFT code. That relaxed the cell's atoms again at its volume, to 0.003 eV/Å, and found its force constants by perturbation theory, at 300 eV and Γ. They were interpolated to 4×4×4 wavevectors. The long-ranged forces of the Born charges are left out in this cell, where the filled and empty levels at that k-point, which may be a defect's, lie within 0.5 eV, and the levels there are smeared by 0.05 eV. A mode's diffusivity sums its couplings to the others by the heat flux, and we gave that sum's delta function a Gaussian's standard deviation of 0.25 meV, which is four spacings of the lower half of the modes. The modes have Bose–Einstein statistics, and the structure is frozen at every temperature. Anharmonicity, the long free paths of sound waves, any electrons' heat and a film's interfaces are left out.", "known_error": "It usually reads low, and it failed its check on changes. For about 35 chalcogenide glasses and films at room temperature, it gave a median of about 0.75 of the measured value, and 0.6 to 1.15 for eight in ten. Most bulk selenides read about 0.7, as did Ge₂Sb₂Te₅, the best-measured film, while one laboratory's films and two Te-rich glasses mostly read high. It followed the changes among bulk Ge–Ga–Se glasses, but among like tellurides it did worse than assuming none. Other temperatures are unchecked, and many such glasses soften or crystallise below 600 K.", "cautions": ["Some of these results are doubtful; see the notes after them."], "at_300_k_w_per_m_k": 0.139, "along_x_y_and_z_at_300_k_w_per_m_k": [0.143, 0.141, 0.132], "by_temperature_w_per_m_k": {"100 K": 0.132, "150 K": 0.136, "200 K": 0.138, "250 K": 0.138, "300 K": 0.139, "400 K": 0.139, "500 K": 0.14, "600 K": 0.14}, "notes_on_the_results": {"cautions": ["In this cell, some interpolated modes away from Γ are imaginary, and are left out."]}}, "notes_on_the_results": {"remarks": ["1 of the 6 melts showed Bragg peaks at first, and ended amorphous only when cooled again, faster.", "1 of the 6 melts ended with crystallites or stacked layers, and is left out."]}, "run_times": ["r²SCAN+rVV10 relaxation, perturbation theory and Allen–Feldman sums in our DFT code (100 atoms): 3,536 s on 16 vCPUs (AMD EPYC)."]}